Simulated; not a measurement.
{"formula": "NbV2Fe3", "space_group": "P4/mmm", "property": "magnetic ordering temperature, exchange couplings and magnons", "method": {"name": "r²SCAN linear response, with a classical Monte Carlo", "program": "The DFT code and UppASD 6.0.2"}, "notes": ["The spins are turned slightly, with all the electrons free to relax, and the energy is mapped on E = −Σ J e·e over pairs of unit vectors, so a positive J favours parallel spins.", "The Curie–Weiss temperature is much rougher than an ordering temperature, and can have the wrong sign where couplings compete.", "A coupling's neighbours are the number of such pairs that an atom of its first site has, on average.", "An element's sites are numbered as they come in the structure.", "The remaining notes are on the crystal's structure and ground state.", "r²SCAN puts the magnetic metals Cr, Fe and Co too low in energy beside many of their compounds, so one that has been made can seem unstable, most of all where that element is among its competing phases.", "r²SCAN can give a metal moments that are too large, or that the real one lacks, and can choose the wrong order."], "caution": "Some of these results are doubtful; see the notes after them.", "values": {"curie_temperature_K": 1170, "mean_field_temperature_K": 1600, "curie_weiss_temperature_K": -2400, "model_keeps_the_order": true, "magnon_bandwidth_meV": 731, "spin_wave_stiffness_meV_Å2": 1680, "exchange_stiffness_pJ_per_m": 26, "mean_spins_with_what_they_induce_μB": {"V": 1.47, "Fe1": 2.09, "Fe2": 1.94}, "chief_couplings": [{"pair": "V–Fe2", "distance_Å": 2.51, "neighbours": 4, "spins": "opposed", "J_meV": -66.4}, {"pair": "V–Fe2", "distance_Å": 4.88, "neighbours": 8, "spins": "opposed", "J_meV": -6.9}, {"pair": "V–Fe1", "distance_Å": 2.55, "neighbours": 4, "spins": "opposed", "J_meV": -56.7}, {"pair": "V–Fe1", "distance_Å": 4.9, "neighbours": 8, "spins": "opposed", "J_meV": -11.0}, {"pair": "Fe1–Fe2", "distance_Å": 2.84, "neighbours": 2, "spins": "parallel", "J_meV": 2.5}, {"pair": "Fe1–Fe2", "distance_Å": 4.1, "neighbours": 8, "spins": "parallel", "J_meV": -14.5}, {"pair": "V–V", "distance_Å": 2.93, "neighbours": 1, "spins": "parallel", "J_meV": -15.9}, {"pair": "V–V", "distance_Å": 2.96, "neighbours": 4, "spins": "parallel", "J_meV": -14.5}, {"pair": "Fe1–Fe1", "distance_Å": 2.96, "neighbours": 4, "spins": "parallel", "J_meV": 2.0}, {"pair": "Fe1–Fe1", "distance_Å": 4.18, "neighbours": 4, "spins": "parallel", "J_meV": -12.5}, {"pair": "Fe2–Fe2", "distance_Å": 3.43, "neighbours": 1, "spins": "parallel", "J_meV": 46.6}]}, "structure": {"cell": {"a": 2.958, "c": 9.118}, "sites": [["Nb", "1a", 0, 0, 0], ["V", "2g", 0, 0, 0.3393], ["Fe", "1d", 0.5, 0.5, 0.5], ["Fe", "2h", 0.5, 0.5, 0.1882]], "relaxed_in": "r²SCAN", "starting_structure": "a calculated one from the Alexandria database"}, "ground_state": {"method": "r²SCAN", "program": "dft", "energy_above_hull_meV_per_atom": 88, "magnetic_order": "ferrimagnetic"}, "notes_on_the_results": {"notes": ["In this calculation it is a metal. The moment on Nb (0.35 μB) counts as induced, and not as a spin. Induced moments are by Hirshfeld's partitioning.", "All of one atom's couplings add up to: V +517, Fe1 +367, Fe2 +293 meV. In such a sum each counts as positive where it favours this order. The model fades them out between 12 and 24 Å, and each sum is of the faded ones, though the chief couplings are given whole. Couplings that aren't listed change these sums markedly. In the model, parallel spins lie 532 meV per spin above this order, with the structure held.", "In the model this order is stable against every small turn, so no spiral, canting or other order lies lower.", "Couplings that oppose this order cancel 37% of those that favour it. The Monte Carlo's figure is sensitive to errors in that share. In a ferrimagnet the Curie–Weiss temperature describes only the susceptibility far above the transition, and says little about the transition itself.", "The magnons are from linear spin-wave theory without anisotropy. The higher magnons would be broadened by the electrons' spin flips.", "The response is on a k-mesh of 1,152 points, with a smearing of 0.1 eV.", "A metal's distant couplings converge slowly. In our test on 142 metals of up to 16 atoms, by the force theorem, a k-mesh 1.5 times as fine, with the couplings faded out by 36 Å, changed the mean-field temperature by a median 1%. It changed those stiffnesses and magnon speeds that we would give as values by a median 3%, and one in ten by over 14%, and it reversed the order's stability against small turns in 9 of the metals."]}, "run_times": {"this_property": ["r²SCAN single point (6 atoms, 243 k-points, spin-polarised, light settings): 6 s on 4 vCPUs (AMD EPYC).", "r²SCAN single point with exchange couplings (6 atoms, 1,152 k-points, spin-polarised): 28 min on 4 vCPUs (Intel Xeon).", "UppASD, classical Heisenberg Monte Carlo temperature scan with the model's ground state and spin waves (5 spins and 9,125 couplings per cell, supercells of some thousands of spins): 19 min on 4 vCPUs (AMD EPYC).", "Together these used 3.1 vCPU-hours."]}}